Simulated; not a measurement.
{"formula": "TaCo3", "space_group": "R-3m", "property": "magnetocrystalline anisotropy and orbital moments", "method": {"name": "r²SCAN with spin–orbit coupling, in the projected form, by second variation, summed by tetrahedra, without the spins' canting", "program": "dft", "known_error": "On 20 ferromagnetic metals in our tests, given their measured structures and orders, it had the measured easy direction for 16 and the anisotropy constant within a factor of two for 10, but another order can reverse its sign. r²SCAN has no unique form for spins that can tilt. On 60 random magnets with small cells, in the DFT code but with smearing, older PAW data and coarser k-meshes, the spin–orbit part in its multicollinear form, which we trust less, differed from the projected form's by a median of 21%, and had the other sign for 6."}, "notes": ["The anisotropy field is 2K/M, the magnetic hardness is √(K/μ₀M²), and the bound on the energy product is for a coercivity as large as that field.", "With so heavy an element, second variation can be a third off a self-consistent result.", "The anisotropy is for 0 K, and includes the dipolar energy. We haven't tested the orbital moments against measurements.", "An element's sites are numbered as they come in the structure.", "The remaining notes are on the crystal's structure and ground state.", "r²SCAN puts the magnetic metals Cr, Fe and Co too low in energy beside many of their compounds, so one that has been made can seem unstable, most of all where that element is among its competing phases.", "r²SCAN can give a metal moments that are too large, or that the real one lacks, and can choose the wrong order."], "values": {"anisotropy_constant_MJ_per_m3": 0.64, "anisotropy_energy_meV_per_magnetic_atom": 0.063, "easy_axis": "c", "direction_is_clear_of_the_k_point_error": true, "anisotropy_field_T": 3.5, "magnetic_hardness_parameter": 1.97, "bound_on_the_energy_product_kJ_per_m3": 41, "spin_magnetisation_T": 0.46, "orbital_moments_μB": {"spins along c": {"Ta1": -0.016, "Ta2": -0.016, "Co1": 0.046, "Co2": 0.036}, "spins along a": {"Ta1": -0.007, "Ta2": -0.012, "Co1": 0.049, "Co2": 0.028}}}, "structure": {"cell": {"a": 5.13, "c": 18.709}, "sites": [["Ta", "3a", 0, 0, 0], ["Ta", "6c", 0, 0, 0.218], ["Co", "9e", 0.5, 0, 0], ["Co", "18h", 0.1753, 0.8247, 0.1102]], "relaxed_in": "r²SCAN", "starting_structure": "a measured one from the Crystallography Open Database"}, "ground_state": {"method": "r²SCAN", "program": "dft", "energy_above_hull_meV_per_atom": 21, "magnetic_order": "ferromagnetic"}, "notes_on_the_results": {"notes": ["Spin–orbit coupling is added to the collinear state by second variation. In r²SCAN the spin moments within atomic spheres are Ta1 −0.28, Ta2 −0.27, Co1 0.97, Co2 0.79 μB.", "The easy axis is c. Spins at right angles to it, along a, cost 0.063 meV per magnetic atom more, so K = 0.64 MJ/m³, to within about 0.06 from the k-points and how they are summed.", "In meV per magnetic atom, the energy along a less that along c is made of +0.050 from spin–orbit coupling in second variation with smearing, +0.013 from removing the smearing and +0.001 from the dipolar fields between the atoms (without a sample's shape). Half the change in each element's spin–orbit energy is Ta +0.044, Co +0.002. That splits what two elements cause together equally between them, and would add up to the first part if second order were exact.", "Orbital moments are means over a site's atoms, projected on orthogonalised (Löwdin) atomic orbitals, in second variation, and positive where parallel to the atom's spin.", "The dipolar part is summed over the spin density of the run without spin–orbit coupling. It leaves out each atom's field on itself, taking an atom to be all the points that lie nearest to it.", "In its projected form, r²SCAN sees the spin density only along the direction that is being tested, so a tilt of the spins away from that direction has no exchange field. Symmetry lets the spins cant when they lie along some of these directions. The projected form leaves out the energy of that canting, which can exceed the whole anisotropy, and reverse its sign.", "The finest k-mesh has 8,640 points. The directions' energies are summed on it by tetrahedra, which have no smearing but converge more slowly with the k-mesh. The density, the spin and orbital moments and the elements' shares have a Gaussian smearing of 0.1 eV. The PAW data and the cutoff, of 561 eV, are the defaults of the DFT code."]}, "run_times": {"this_property": ["r²SCAN single point (12 atoms, 320 k-points, spin-polarised): 45 s on 4 vCPUs (Intel Xeon).", "NumPy and SciPy, dipolar sum over the spin density: 8 s on 4 vCPUs (Intel Xeon).", "r²SCAN single point with force-theorem magnetic anisotropy, continued from the converged state, 2 runs (12 atoms, 320 k-points, spin-polarised): 6.6 min (2,560-point k-mesh for the non-self-consistent bands) and 18 min (8,640-point k-mesh for the non-self-consistent bands) on 4 vCPUs (Intel Xeon).", "Together these used 1.7 vCPU-hours."]}}